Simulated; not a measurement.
{"formula": "Sr(ClO2)2", "space_group": "Ccce", "property": "electric field gradients and quadrupole couplings", "method": {"name": "r²SCAN+rVV10", "program": "dft", "known_error": "In our tests on 74 crystals, 83 quadrupole couplings of various elements lay typically 10% from the measured ones, and within 25% four times in five, though small ones can be far off."}, "notes": ["The gradients are for atoms at rest. Vzz is the tensor's principal value of largest size. A coupling is the size of eQVzz/h, for the isotope's tabulated quadrupole moment Q (Stone, IAEA, INDC(NDS)-0833, 2021).", "The remaining notes are on the crystal's structure and ground state.", "The gap in r²SCAN+rVV10 is typically 20 to 30% too narrow, by our tests."], "values": {"sites": {"Sr": {"Vzz_1e21_V_per_m2": 4.17, "asymmetry": 0.29, "isotope": "87Sr", "quadrupole_coupling_size_MHz": 30.7, "highest_NQR_line_MHz": 5.09}, "Cl": {"Vzz_1e21_V_per_m2": -54.8, "asymmetry": 0.47, "Vzz_axis": "at 90° to its shortest bond (to O)", "isotope": "35Cl", "quadrupole_coupling_size_MHz": 108, "highest_NQR_line_MHz": 56.2}, "O": {"Vzz_1e21_V_per_m2": 23.8, "asymmetry": 0.34, "isotope": "17O", "quadrupole_coupling_size_MHz": 14.7, "highest_NQR_line_MHz": 4.32}}}, "structure": {"origin_choice": 2, "cell": {"a": 5.951, "b": 12.259, "c": 5.904}, "sites": [["Sr", "4a", 0, 0.25, 0.25], ["Cl", "8f", 0, 0.5713, 0.25], ["O", "16i", 0.1566, 0.1441, 0.5975]], "relaxed_in": "r²SCAN+rVV10", "starting_structure": "a measured one from the Crystallography Open Database"}, "ground_state": {"method": "r²SCAN+rVV10", "program": "dft", "energy_above_hull_meV_per_atom": 278, "magnetic_order": "none"}, "notes_on_the_results": {"notes": ["By Löwdin's projections, Cl's p orbital along the axis of Vzz holds 1.98 electrons, and the two across it 1.09 each on average. These counts move charge from anions to cations, so they compare only between sites with like neighbours, and to about 0.03 electron. In our tests such counts followed large changes of a gradient, but not always those of about 10%.", "The remaining notes are on the crystal's structure and ground state.", "Its volume ends 6% smaller than in the measured structure from which it began. The calculation leaves out thermal and zero-point expansion."]}, "run_times": {"this_property": ["r²SCAN+rVV10 single point with electric field gradients (14 atoms, 200 k-points): 12 s on 4 vCPUs (AMD EPYC).", "r²SCAN+rVV10 single point (14 atoms, 200 k-points): 24 s on 4 vCPUs (AMD EPYC).", "Together these used 2.4 vCPU-minutes."]}}